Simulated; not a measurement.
{"formula": "ZrNb2Fe9", "space_group": "R-3m", "property": "relaxed structure and formation energy", "method": {"name": "r²SCAN", "program": "dft", "known_error": "On magnetic metals in our tests, it missed measured formation enthalpies by 0.08 eV per atom and volumes by 2% on average. Its competing phases and elements may have used any of our builds. Put on one zero, their energies agreed within 0.13 meV per atom in nine of ten, but about one magnetic run in fifty ended in another state."}, "notes": ["A learned potential took the relaxation's first steps, and DFT finished it. No distortion of lower symmetry was looked for, except any that an order of spins or orbitals brings, so the crystal may be unstable against one.", "The hull is built from a list of measured and predicted phases of these elements, in the same method. Most of those were relaxed by a learned potential and then loosely by DFT, which in a few left the potential's cell as it was.", "In our tests the cohesive energies of 22 transition metals missed by 0.4 eV per atom on average, and a compound carries its elements' errors in proportion.", "The states at the Fermi level are averaged over about 0.1 eV.", "A label such as Fe1 counts that element's sites, in the structure's order.", "The formation energy is relative to ω-Zr (lower in r²SCAN than its usual form), bcc Nb and ferromagnetic bcc Fe.", "Our list of phases has no other structure of this formula, so none was compared.", "r²SCAN puts the magnetic metals Cr, Fe and Co too low in energy beside many of their compounds, so one that has been made can seem unstable, most of all where that element is among its competing phases. In our tests, the formation energies of CoSb, Co₂P, Zr₂Co, HfCo₂, FeGe, FeSi and Cr₃Si lay about 0.1 to 0.2 eV per atom above measured ones, but those of Pt's alloys with Cr or Fe (CrPt₃, FePt, FePt₃ and Fe₃Pt) lay about as far below.", "r²SCAN can give a metal moments that are too large, or that the real one lacks, and can choose the wrong order."], "values": {"formation_energy_eV_per_atom": -0.039, "energy_above_hull_meV_per_atom": 31, "cohesive_energy_eV_per_atom": 5.08, "band_gap_eV": 0.0, "states_at_fermi_level_per_eV_per_atom": 0.65, "unenhanced_sommerfeld_coefficient_mJ_per_K2_per_mol_of_atoms": 1.53, "density_g_per_cm3": 7.92, "volume_Å3_per_atom": 13.63, "magnetic_order": "ferrimagnetic", "kind_of_order_is_decided_in_this_method": true, "net_moment_μB_per_formula_unit": 18.56, "dimensions_of_bonding": 3, "is_polar": false, "nearest_neighbours_Å": {"Fe–Fe": 2.4, "Nb–Fe": 2.8, "Zr–Fe": 2.82}, "neighbours": {"Zr": "18 Fe (6 at 2.82 and 12 at 3.17 Å) and 2 Nb at 3.38 Å", "Nb": "12 Fe (6 at 2.80, 3 at 2.86 and 3 at 2.88 Å), 3 Nb at 3.04 Å and 1 Zr at 3.38 Å", "Fe1": "6 Fe at 2.40 Å and 6 Nb at 2.88 Å [icosahedron]", "Fe2": "9 Fe (3 at 2.44, 3 at 2.47 and 3 at 2.82 Å) and 3 Zr at 2.82 Å", "Fe3": "7 Fe at 2.40 to 2.47 Å, 3 Nb (2 at 2.80 and 1 at 2.86 Å) and 2 Zr at 3.17 Å [icosahedron]"}, "lowest_mixture_of_other_formulas": [{"formula": "ZrFe5", "space_group": "F-43m", "share_of_atoms": 0.5, "formation_energy_eV_per_atom": -0.113, "structure_is_by_analogy": true}, {"formula": "Nb6Fe7", "space_group": "R-3m", "share_of_atoms": 0.283, "formation_energy_eV_per_atom": -0.033, "structure_is_from": "the Materials Project"}, {"formula": "NbFe5", "space_group": "F-43m", "share_of_atoms": 0.217, "formation_energy_eV_per_atom": -0.019, "structure_is_from": "Alexandria"}], "energy_above_that_mixture_meV_per_atom": 31}, "structure": {"cell": {"a": 4.892, "c": 23.668}, "sites": [["Zr", "3a", 0, 0, 0], ["Nb", "6c", 0, 0, 0.1429], ["Fe", "3b", 0, 0, 0.5], ["Fe", "6c", 0, 0, 0.333], ["Fe", "18h", 0.1657, 0.8343, 0.2484]], "relaxed_in": "r²SCAN", "before_relaxation": {"source": "a calculated one from the Alexandria database", "space_group": "R-3m", "cell": {"a": 4.833, "c": 23.565}, "sites": [["Zr", "3a", 0, 0, 0], ["Nb", "6c", 0, 0, 0.1418], ["Fe", "3b", 0, 0, 0.5], ["Fe", "6c", 0, 0, 0.3333], ["Fe", "18h", 0.1647, 0.8353, 0.2476]]}}, "notes_on_the_results": {"notes": ["The relaxed crystal is itself among the listed phases, one from Alexandria."]}, "run_times": {"relaxation_and_ground_state": ["The learned potential PET-OMat, first guess at the structure, which DFT may not use (12 atoms): 9 s on 4 vCPUs (Intel Xeon).", "r²SCAN single point, 3 runs (12 atoms, spin-polarised): from 37 s (64 k-points) to 1.7 min (256 k-points, light settings) on 4 vCPUs (Intel Xeon), summing to 3.4 min.", "r²SCAN relaxation (12 atoms, 256 k-points, spin-polarised, 6 steps): 63 s on 4 vCPUs (Intel Xeon Platinum 8488C).", "r²SCAN relaxation, 2 runs (spin-polarised): 17 s (12 atoms, 256 k-points, 7 steps) and 24 s (24 atoms, 128 k-points, 5 steps) on 16 vCPUs (AMD EPYC).", "r²SCAN single point, 19 runs: from 12 s (12 atoms, 256 k-points, spin-polarised, light settings) to 1.9 min (24 atoms, 128 k-points, spin-polarised, light settings) on 4 vCPUs, summing to 14 min.", "r²SCAN single point, 3 runs (spin-polarised): from 8 s (12 atoms, 500 k-points) to 63 s (24 atoms, 392 k-points) on 16 vCPUs, summing to 88 s.", "r²SCAN single point with band energies (12 atoms, 784 k-points, bands at 154 k-points, spin-polarised): 26 s on 16 vCPUs (AMD EPYC).", "Together these used 1.9 vCPU-hours."]}}